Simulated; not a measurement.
{"formula": "KY2CuS4", "space_group": "Cmcm", "property": "Seebeck coefficient against doping and temperature", "of": {"carriers": "electrons"}, "method": {"name": "Boltzmann equation at a constant relaxation time, on HSE06's bands with spin–orbit coupling, as our own script fitted them to its levels and r²SCAN's", "program": "The DFT code and BoltzTraP2 26.3.1", "known_error": "In our only tests with gaps over 1 eV in r²SCAN, on three oxides and TiCoSb, whose gaps reach 2.2 eV, it fell short of all 14 measured coefficients, typically by a third."}, "notes": ["BoltzTraP2 interpolated the bands from 127 k-points that symmetry leaves distinct, and misses further points near the edges by about 3 meV.", "Each mass is that of one parabolic band with as many electrons and the same conductivity or Seebeck coefficient.", "While one sign of carrier conducts, the coefficient depends on how the relaxation time changes with energy, and not on its length. The second set of values has scattering in proportion to the density of states, which in doped crystals missed measurements by more, nearly always falling short, and sometimes had the wrong sign.", "The highest power factor is sought among the dopings of 10¹⁷ to 10²¹ per cm³ that give the coefficient the carriers' own sign, and leave the Fermi level within 0.5 eV of the gap.", "Doping only moves the Fermi level in the static crystal's bands, which is crude at 10²¹ per cm³. Phonon drag and polarons are left out, and whether the crystal can be so doped or so heated isn't calculated.", "The remaining notes are on the crystal's structure and ground state.", "r²SCAN puts Cu's and Ag's filled d levels too high, so such a compound's gap is typically 0.6 to 1.1 eV too narrow, and can close."], "caution": "Some of these results are doubtful; see the notes after them.", "values": {"net_doping_per_cm3": [1e+18, 1e+19, 1e+20, 1e+21], "seebeck_coefficient_microvolt_per_K": {"300 K": [-472, -277, -110, -23], "600 K": [-566, -369, -184, -46], "900 K": [-618, -421, -229, -66]}, "seebeck_coefficient_with_scattering_by_density_of_states_microvolt_per_K": {"300 K": [-419, -227, -71, -14], "600 K": [-511, -315, -136, -29], "900 K": [-568, -371, -184, -48]}, "seebeck_coefficient_by_axis_microvolt_per_K": {"a": {"300 K": [-472, -278, -112, -26], "600 K": [-570, -373, -188, -52], "900 K": [-625, -427, -236, -75]}, "b": {"300 K": [-474, -280, -112, -14], "600 K": [-566, -369, -182, -26], "900 K": [-612, -414, -220, -37]}, "c": {"300 K": [-461, -265, -88, 5], "600 K": [-530, -332, -139, 3], "900 K": [-566, -368, -171, -5]}}, "conductivity_over_relaxation_time_1e18_per_ohm_m_s": {"300 K": [0.046, 0.46, 4.5, 37], "600 K": [0.044, 0.44, 4.3, 37], "900 K": [0.042, 0.42, 4.1, 36]}, "conductivity_over_relaxation_time_by_axis_1e18_per_ohm_m_s": {"a": {"300 K": [0.093, 0.93, 9.1, 86], "600 K": [0.091, 0.91, 9.0, 85], "900 K": [0.089, 0.89, 8.9, 84]}, "b": {"300 K": [0.032, 0.32, 3.2, 24], "600 K": [0.032, 0.32, 3.1, 23], "900 K": [0.03, 0.3, 2.9, 21]}, "c": {"300 K": [0.012, 0.12, 1.0, 2.2], "600 K": [0.0096, 0.094, 0.82, 2.2], "900 K": [0.0074, 0.073, 0.65, 2.1]}}, "fermi_level_above_the_conduction_band_bottom_eV": {"300 K": [-0.08, -0.01, 0.08, 0.38], "600 K": [-0.21, -0.09, 0.06, 0.38], "900 K": [-0.36, -0.18, 0.01, 0.37]}, "conductivity_mass_in_electron_masses": {"300 K": [0.61, 0.61, 0.63, 0.76], "600 K": [0.64, 0.64, 0.65, 0.77], "900 K": [0.67, 0.67, 0.68, 0.79]}, "seebeck_mass_in_electron_masses": {"300 K": [0.85, 0.85, 0.87, 0.77], "600 K": [0.88, 0.88, 0.9, 0.77], "900 K": [0.88, 0.88, 0.88, 0.75]}, "highest_power_factor_over_relaxation_time_1e10_W_per_m_K2_s": {"300 K": 5.5, "600 K": 15, "900 K": 25}, "doping_at_that_power_factor_per_cm3": {"300 K": 8e+19, "600 K": 2e+20, "900 K": 3e+20}, "seebeck_coefficient_at_that_power_factor_microvolt_per_K": {"300 K": -126, "600 K": -136, "900 K": -152}, "gap_of_these_bands_eV": 1.94}, "structure": {"cell": {"a": 3.951, "b": 13.459, "c": 13.687}, "sites": [["K", "4c", 0, 0.1089, 0.25], ["Y", "8f", 0, 0.3655, 0.0627], ["Cu", "4c", 0, 0.8371, 0.25], ["S", "4a", 0, 0, 0], ["S", "4c", 0, 0.4304, 0.25], ["S", "8f", 0, 0.2631, 0.6117]], "relaxed_in": "r²SCAN", "starting_structure": "a measured one from the Crystallography Open Database"}, "ground_state": {"method": "r²SCAN", "program": "dft", "energy_above_hull_meV_per_atom": 0, "magnetic_order": "none"}, "notes_on_the_results": {"notes": ["The bands are r²SCAN's, corrected by a fit to HSE06's own levels at 48 k-points. Near the edges the fit misses a point that is left out of it by about 11 meV, on average.", "The bands have a gap of 1.94 eV, against a gap of 1.18 eV in r²SCAN with spin–orbit coupling.", "Within 0.3 eV of their bottom, the conduction bands have minima at the zone-boundary point k = (0, 1, 0) (one valley). Here k is in the reciprocal axes of the conventional cell. Near the valence band's top the fit misses one of HSE06's own levels by 34 meV. Valleys with a barrier of under 15 meV between them count as one.", "The values without an axis are for grains of all orientations side by side. It can conduct under 5% as well along c as it does at best, so the coefficient there is of little use."]}, "run_times": {"this_property": ["r²SCAN+SOC single point with band energies, 5 runs (16 atoms, 24 k-points): from 13 s (bands at 5 k-points) to 52 s (bands at 80 k-points) on 16 vCPUs, summing to 2.2 min.", "Gaussian-process model of a hybrid's correction to the bands, 4 runs: 1 to 2 s each on 4 vCPUs (Intel Xeon), summing to 5 s.", "HSE06+SOC single point with band energies, 3 runs (16 atoms, 12 k-points, light settings): from 73 s (bands at 18 k-points) to 3.5 min (bands at 12 k-points) on 32 vCPUs, summing to 6.1 min.", "BoltzTraP2, band interpolation and Boltzmann transport (16 atoms, 9 bands, 127 irreducible k-points): 3 s on 4 vCPUs (Intel Xeon).", "BoltzTraP2, band interpolation and search for valleys (16 atoms, 9 bands, 127 irreducible k-points): 3 s on 4 vCPUs (Intel Xeon).", "Together these used 3.9 vCPU-hours."]}}